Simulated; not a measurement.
{"formula": "NaTlCa2Br6", "space_group": "R3", "property": "effective masses", "method": {"name": "r²SCAN+rVV10 without spin–orbit coupling or phonons, as the bare bands' conductivity masses, averaged over each edge's carriers at 300 K", "program": "The DFT code and BoltzTraP2 26.3.1"}, "notes": ["A carrier's mass is the harmonic mean over directions.", "The distance to the next band is the least at one k-point, among the states within 0.1 eV of the edge.", "Spin–orbit coupling on its heavy atoms can change the masses markedly.", "Coordinates of k are in the reciprocal axes of the conventional cell.", "The remaining notes are on the crystal's structure and ground state.", "Without spin–orbit coupling, the gap in r²SCAN+rVV10 of a halide of Tl or Pb is typically about 10% too narrow.", "With spin–orbit coupling a gap in r²SCAN+rVV10 is usually too narrow, so it needn't be nearer the real one than the gap without."], "caution": "Some of these results are doubtful; see the notes after them.", "values": {"electron_mass_mₑ": 0.87, "electron_masses_by_direction_mₑ": {"in the ab plane": 0.94, "along c": 0.76}, "electron_density_of_states_mass_mₑ": 0.84, "effective_density_of_conduction_states_at_300_K_per_cm3": 1.9e+19, "conduction_bottom_at": "zone-boundary point k = (0, 0, 1.5)", "distance_to_the_next_conduction_band_eV": 1.09, "hole_mass_mₑ": 3.7, "hole_masses_by_direction_mₑ": {"in the ab plane": 3.3, "along c": 5.0}, "hole_density_of_states_mass_mₑ": 5.8, "effective_density_of_valence_states_at_300_K_per_cm3": 3.5e+20, "valence_top_at": "zone-boundary point k = (0, 0, 1.5)", "distance_to_the_next_valence_band_eV": 0.59}, "structure": {"cell": {"a": 7.589, "c": 19.61}, "sites": [["Na", "3a", 0, 0, 0], ["Tl", "3a", 0, 0, 0.4806], ["Ca", "3a", 0, 0, 0.2016], ["Ca", "3a", 0, 0, 0.6936], ["Br", "9b", 0.0344, 0.3438, 0.2745], ["Br", "9b", 0.082, 0.735, 0.7731]], "relaxed_in": "r²SCAN+rVV10", "starting_structure": "a calculated one from the Alexandria database"}, "ground_state": {"method": "r²SCAN+rVV10", "program": "dft", "energy_above_hull_meV_per_atom": 36, "magnetic_order": "none"}, "notes_on_the_results": {"on_the_method": {"known_error": "We have no test on bands as narrow as its holes', whose masses depend strongly on the functional, and whose real carriers often hop as small polarons."}}, "run_times": {"this_property": ["r²SCAN+rVV10 single point with band energies, 2 runs (10 atoms, 3×3×3 k-mesh): 10 s (bands at 35 k-points) and 10 s (bands at 1 k-point) on 4 vCPUs (AMD EPYC).", "r²SCAN+rVV10 single point with band energies, 4 runs (10 atoms, 3×3×3 k-mesh): from 8 s (bands at 229 k-points) to 36 s (bands at 320 k-points) on 16 vCPUs, summing to 86 s.", "BoltzTraP2, band interpolation and Boltzmann transport (10 atoms, 2 bands, 298 irreducible k-points): 4 s on 4 vCPUs (Intel Xeon).", "Together these used 25 vCPU-minutes."]}}